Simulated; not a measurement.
{"formula": "LuTa7O19", "space_group": "P-6c2", "property": "second-order optical susceptibility", "method": {"name": "r²SCAN perturbation theory to third order, for the electrons at low frequency with the ions held", "program": "The DFT code, with our own scripts for the figures over directions", "known_error": "In our tests on 17 crystals with gaps over 1.5 eV in r²SCAN, a main entry was typically 15% from the one measured with infrared light and at worst 3 times it, in NaNO₂, and small entries were far rougher."}, "notes": ["The response has local fields but no excitons, and keeps r²SCAN's own gap, which is about 3.8 eV on its k-mesh, though a mesh can miss the band edges.", "d is half of χ⁽²⁾, in Voigt's notation with x along a and z along c. Symmetry, and Kleinman's at low frequency, gives the entries that aren't listed, and all change sign in the inverted crystal.", "A powder's d is Kurtz and Perry's root mean square over orientations, which ignores phase matching. The largest d is a size, without its sign.", "Miller's ratio is the powder's d over the cube of the mean linear susceptibility.", "A direction in square brackets is a lattice vector's.", "The values leave out spin–orbit coupling.", "The remaining notes are on the crystal's structure and ground state.", "In a wide-gap oxide of Ti, V, Nb, Ta, Mo or W, the gap in r²SCAN is typically 0 to 15% below the measured edge of absorption, by our tests.", "With spin–orbit coupling a gap in r²SCAN is usually too narrow, so it needn't be nearer the real one than the gap without."], "caution": "The crystal's structure or ground state is in some doubt; see the notes after the results.", "values": {"powder_d_pm_per_V": 0.57, "largest_d_with_pump_and_harmonic_polarised_alike_pm_per_V": 0.82, "light_polarised_for_that_d": "along [1 −1 0]", "d_pm_per_V": {"d22": -0.82}, "refractive_indices_for_light_polarised": {"across c": 2.229, "along c": 2.288}, "miller_ratio_pm_per_V": 0.008}, "structure": {"cell": {"a": 6.202, "c": 19.881}, "sites": [["Lu", "2a", 0, 0, 0], ["Ta", "2c", "1/3", "2/3", 0], ["Ta", "12l", 0.0268, 0.333, 0.1556], ["O", "4g", 0, 0, 0.1314], ["O", "4h", "1/3", "2/3", 0.1654], ["O", "6k", 0.0457, 0.2909, 0.25], ["O", "12l", 0.0963, 0.3742, 0.0554], ["O", "12l", 0.4206, 0.0869, 0.6531]], "relaxed_in": "r²SCAN", "starting_structure": "a calculated one from the Materials Project"}, "ground_state": {"method": "r²SCAN", "program": "dft", "energy_above_hull_meV_per_atom": 5, "magnetic_order": "none"}, "notes_on_the_results": {"notes": ["The remaining notes are on the crystal's structure and ground state.", "The ground state's band edges weren't searched for again with spin–orbit coupling, so its gap with that may be too wide."]}, "run_times": {"this_property": ["r²SCAN DFPT Raman tensors and χ⁽²⁾ with their ground state (54 atoms, 9 k-points, further k-points of its own for the field's response): 13 min on 16 vCPUs (Intel Xeon)."]}}